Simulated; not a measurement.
{"material": "Pm-3m SrMg(111) on P-3m1 PtTe₂(0001)", "family": "joints between two conductors", "design": {"substrate": "PtTe2", "film": "SrMg", "fit": 1}, "method": "One abrupt interface between two stoichiometric slabs in vacuum, at 0 K, with the film strained to the substrate. Indices are on the axes of each space group's standard setting. Each crystal was relaxed beforehand in r²SCAN+rVV10 in VASP. The learned potential PET-MAD ranked its faces and endings, and with D3 chose the arrangement, and but for magnetic metals and some other magnets set the film's thinning and inner displacements and each slab's far face, which DFT holds as they are. r²SCAN+rVV10 in our DFT code (PAW, 480 eV, dipole correction) relaxed up to 6 Å on each side of the interface, and the same atoms of each slab alone, for up to three pairs of endings. The values are those of the pair with the highest work of separation less the cost of its two cuts, which is the potential's less what the bare slabs gain in DFT.", "check_against_measurements": {"summary": "The works were compared with published values for 30 pairs. The 6 pairs of solid elements, whose values rest on estimated surface energies, were 0.27 J/m² off (root mean square), but the 24 of a metal on a carbide, nitride or boride, mostly measured as liquid drops and then raised by 28% (the median by which the solid metals' calculated surface energies exceed their liquids' measured surface tensions), were 1.3 J/m² too high on average, and their differences hardly beat predicting none (1.15 against 1.26 J/m²). The work functions of 41 faces, nearly all of elements, were 0.31 eV off, and 0.11 eV too low on average. Works between other compounds, and the distance, are unchecked. About a fifth of the library was added after this comparison: most of its magnets, ordered alloys and semimetals, every crystal of over 24 atoms, and those with Pr, Nd or a noble gas.", "properties": {"work of separation": {"bar": "missed, with an error in a change of 1.18 J/m², against a bar of 0.45 and 1.44 for predicting no change", "least_change_taken_as_resolved": "1.45 J/m²"}, "contact potential": {"bar": "missed, with an error in a change of 0.41 eV, against a bar of 0.30 and 0.82 for predicting no change", "least_change_taken_as_resolved": "0.45 eV"}}}, "warnings": ["Nothing tests how far the two crystals would react in time, or whether this interface could be grown. Other faces, endings or oxygen contents can give very different values."], "caution": "Some of these results are doubtful; see the notes after them.", "substrate": {"formula": "PtTe2", "space_group": "P-3m1", "lattice_lengths_A": [4.042, 4.042, 5.304], "face": "(0001)", "cells_in_the_ending": 1, "outer_planes_before_relaxing": "Te, Pt at 1.4 Å, Te at 2.7 Å", "on_the_relaxed_bare_face": "each element's outermost atom lies at a depth of 0.0 Å for Te and 1.4 Å for Pt", "bare_work_function_eV": 4.48}, "film": {"formula": "SrMg", "space_group": "Pm-3m", "lattice_lengths_A": [4.179, 4.179, 4.179], "face": "(111)", "cells_in_the_ending": 1, "outer_planes_before_relaxing": "Mg, Sr at 1.2 Å, Mg at 2.4 Å", "on_the_relaxed_bare_face": "each element's outermost atom lies at a depth of 0.0 Å for Mg and 1.4 Å for Sr", "note": "The lattice lengths are the unstrained crystal's, and the bare levels the strained film's.", "bare_work_function_eV": 3.16}, "fit": "4 cells of SrMg(111) on 9 of PtTe₂(0001), with [01-1] along [11-20], in 127.4 Å² and 121 atoms; the film is strained by +2.6% and +2.6% in the plane and −0.7% along its normal", "values": {"work_of_separation_J_per_m2": 1.43, "shortest_distance_across_A": 2.76, "contact_potential_eV": -1.32}, "standard_errors": {}, "definitions": {"work_of_separation_J_per_m2": "The energy to part the interface into two relaxed slabs, with the film still strained.", "shortest_distance_across_A": "The shortest distance between an atom of the substrate and one of the film.", "contact_potential_eV": "The film's work function less the substrate's, on the bare faces that join."}, "search": ["the learned potential PET-MAD, with D3's dispersion, relaxed 32 placings of 2 pairs of endings, and has a work of separation of 1.47 J/m² for this one", "PtTe₂ ends, before relaxing and in one cell of its face, in Te, Pt at 1.4 Å, Te at 2.7 Å", "SrMg ends, before relaxing and in one cell of its face, in Mg, Sr at 1.2 Å, Mg at 2.4 Å"], "other_endings": ["in the same DFT with SrMg ending in Sr, Mg at 1.2 Å, Sr at 2.4 Å, which ranks 0.23 J/m² behind: contact potential −1.95 eV and work of separation 1.20 J/m², with a bare work function of 2.53 eV for SrMg and Mg–Te nearest across (its joined cell's furthest atom, of Te, moved 2.57 Å; less sure, for a rearranged joined cell, the start of a reaction or of mixing and a slab that may have changed form)"], "bonding": "shortest distance across 2.76 Å (Mg–Te, the film's atom first); contacts within 1.17 times their covalent radii and 0.7 Å of both atoms' shortest: Mg–Te 12.6 per nm² at 2.76–3.05 Å, Mg–Pt 4.7 per nm² at 2.94–3.00 Å, Sr–Te 9.4 per nm² at 3.21–3.36 Å", "structure": {"cell_A": [[12.127, 0.0, 0.0], [-6.064, 10.503, 0.0], [0.0, 0.0, 40.32]], "symbols": "Te Pt Te Te Pt Te Te Pt Te Te Pt Te Te Pt Te Te Pt Te Te Pt Te Te Pt Te Te Pt Te Te Pt Te Te Pt Te Te Pt Te Te Pt Te Te Pt Te Te Pt Te Te Pt Te Te Pt Te Te Pt Te Te Pt Te Te Pt Te Te Pt Te Te Pt Te Te Pt Te Te Pt Te Te Pt Te Te Pt Te Te Pt Te Sr Mg Sr Mg Sr Mg Sr Mg Sr Mg Sr Mg Sr Mg Sr Mg Sr Mg Sr Mg Sr Mg Sr Mg Sr Mg Sr Mg Sr Mg Sr Mg Sr Mg Sr Mg Sr Mg Sr Mg", "substrate_atoms": 81, "positions_from_the_learned_potential_A": [[2.02, 1.16, 7.21], [6.06, 10.5, 8.59], [-0.0, 2.33, 9.95], [2.02, 1.17, 12.6], [0.0, 0.0, 13.96], [-0.0, 2.33, 15.32], [2.03, 1.17, 17.87], [6.04, 10.48, 19.25], [-0.12, 2.39, 20.62], [-0.0, 4.66, 7.21], [10.1, 3.5, 8.59], [-2.03, 5.83, 9.95], [-0.0, 4.67, 12.6], [-2.02, 3.5, 13.96], [-2.02, 5.83, 15.32], [-0.02, 4.75, 17.91], [10.1, 3.51, 19.15], [-1.77, 5.97, 22.42], [-2.03, 8.16, 7.21], [8.08, 7.0, 8.59], [-4.05, 9.33, 9.95], [-2.02, 8.17, 12.6], [-4.04, 7.0, 13.96], [-4.04, 9.34, 15.32], [-1.96, 8.12, 17.91], [8.1, 6.98, 19.15], [-4.04, 9.2, 20.63], [6.06, 1.16, 7.21], [-2.02, 10.5, 8.59], [4.04, 2.33, 9.95], [6.06, 1.17, 12.6], [4.04, 0.0, 13.96], [4.04, 2.33, 15.32], [6.15, 1.15, 17.9], [-1.99, 10.49, 19.25], [4.16, 2.4, 20.62], [4.04, 4.66, 7.21], [2.02, 3.5, 8.59], [2.02, 5.83, 9.95], [4.04, 4.67, 12.6], [2.02, 3.5, 13.96], [2.02, 5.83, 15.32], [4.06, 4.75, 17.91], [2.02, 3.53, 19.25], [2.02, 5.93, 20.61], [2.02, 8.16, 7.21], [-0.0, 7.0, 8.59], [-0.0, 9.33, 9.95], [2.02, 8.17, 12.6], [-0.0, 7.0, 13.96], [-0.0, 9.34, 15.32], [2.02, 8.17, 17.6], [0.04, 7.03, 19.2], [0.08, 9.29, 20.61], [10.1, 1.16, 7.21], [2.02, 10.5, 8.59], [8.08, 2.33, 9.95], [10.11, 1.17, 12.6], [8.08, 0.0, 13.96], [8.08, 2.33, 15.32], [10.03, 1.14, 17.91], [2.03, 10.46, 19.2], [8.09, 2.05, 22.43], [8.08, 4.66, 7.21], [6.06, 3.5, 8.59], [6.06, 5.83, 9.95], [8.08, 4.67, 12.6], [6.06, 3.5, 13.96], [6.06, 5.83, 15.32], [8.09, 4.67, 18.0], [6.09, 3.51, 19.15], [5.83, 5.97, 22.43], [6.06, 8.16, 7.21], [4.04, 7.0, 8.59], [4.04, 9.33, 9.95], [6.06, 8.17, 12.6], [4.04, 7.0, 13.96], [4.04, 9.34, 15.32], [6.01, 8.11, 17.91], [4.0, 7.03, 19.2], [3.96, 9.29, 20.62], [-1.01, 9.92, 33.11], [2.02, 1.17, 31.85], [5.06, 2.92, 30.79], [-1.01, 9.92, 29.61], [2.02, 1.16, 28.36], [5.14, 2.96, 27.17], [-1.14, 9.99, 25.99], [2.03, 1.16, 24.48], [5.24, 3.02, 23.59], [-1.98, 10.48, 22.25], [8.08, 4.67, 33.11], [5.06, 6.42, 31.85], [-4.04, 8.17, 30.79], [8.09, 4.67, 29.61], [5.05, 6.41, 28.36], [-4.04, 8.06, 27.17], [8.08, 4.66, 25.83], [4.91, 6.5, 25.04], [-4.03, 7.94, 23.59], [8.09, 4.67, 20.94], [5.05, 9.92, 33.11], [8.09, 1.17, 31.85], [-1.01, 2.92, 30.79], [5.06, 9.92, 29.61], [8.08, 1.16, 28.36], [-1.09, 2.96, 27.17], [5.19, 9.99, 25.99], [8.09, 0.98, 25.04], [-1.2, 3.02, 23.59], [6.03, 10.48, 22.26], [2.02, 4.67, 33.11], [-1.01, 6.42, 31.85], [2.02, 8.17, 30.79], [2.02, 4.67, 29.61], [-1.01, 6.41, 28.36], [2.02, 8.16, 26.71], [2.03, 4.51, 25.99], [-0.85, 6.5, 25.04], [2.02, 8.16, 23.06], [2.02, 3.54, 22.25]], "relaxed_positions_A": [[2.02, 1.16, 7.21], [6.06, 10.5, 8.59], [-0.0, 2.33, 9.95], [2.02, 1.17, 12.6], [0.0, 0.0, 13.96], [0.0, 2.33, 15.32], [2.01, 1.17, 17.92], [6.03, 10.49, 19.24], [-0.19, 2.44, 20.63], [-0.0, 4.66, 7.21], [10.1, 3.5, 8.59], [-2.03, 5.83, 9.95], [0.0, 4.67, 12.6], [-2.02, 3.5, 13.96], [-2.02, 5.83, 15.32], [-0.02, 4.76, 17.91], [10.08, 3.51, 19.04], [-1.82, 5.92, 22.64], [-2.03, 8.16, 7.21], [8.08, 7.0, 8.59], [-4.05, 9.33, 9.95], [-2.02, 8.17, 12.6], [-4.04, 7.0, 13.96], [-4.04, 9.34, 15.32], [-1.95, 8.1, 17.9], [8.08, 6.97, 19.04], [-4.05, 9.12, 20.62], [6.06, 1.16, 7.21], [-2.02, 10.5, 8.59], [4.04, 2.33, 9.95], [6.06, 1.17, 12.6], [4.04, 0.0, 13.96], [4.04, 2.33, 15.32], [6.15, 1.14, 17.9], [-2.01, 10.49, 19.24], [4.23, 2.45, 20.62], [4.04, 4.66, 7.21], [2.02, 3.5, 8.59], [2.02, 5.83, 9.95], [4.04, 4.67, 12.6], [2.02, 3.5, 13.96], [2.02, 5.83, 15.32], [4.06, 4.76, 17.9], [2.02, 3.54, 19.24], [2.03, 5.94, 20.6], [2.02, 8.16, 7.21], [-0.0, 7.0, 8.59], [-0.0, 9.33, 9.95], [2.02, 8.17, 12.6], [0.0, 7.0, 13.96], [0.0, 9.34, 15.32], [2.01, 8.18, 17.58], [0.09, 7.06, 19.12], [0.08, 9.29, 20.6], [10.1, 1.16, 7.21], [2.02, 10.5, 8.59], [8.08, 2.33, 9.95], [10.11, 1.17, 12.6], [8.08, 0.0, 13.96], [8.08, 2.33, 15.32], [10.02, 1.14, 17.9], [2.02, 10.4, 19.12], [8.11, 2.13, 22.65], [8.08, 4.66, 7.21], [6.06, 3.5, 8.59], [6.06, 5.83, 9.95], [8.08, 4.67, 12.6], [6.06, 3.5, 13.96], [6.06, 5.83, 15.32], [8.09, 4.67, 17.91], [6.09, 3.52, 19.03], [5.9, 5.93, 22.63], [6.06, 8.16, 7.21], [4.04, 7.0, 8.59], [4.04, 9.33, 9.95], [6.06, 8.17, 12.6], [4.04, 7.0, 13.96], [4.04, 9.34, 15.32], [5.99, 8.11, 17.9], [3.95, 7.06, 19.11], [3.95, 9.28, 20.6], [-1.01, 9.92, 33.24], [2.02, 1.17, 31.97], [5.06, 2.92, 30.91], [-1.01, 9.92, 29.74], [2.02, 1.16, 28.48], [5.2, 2.98, 27.21], [-1.14, 9.99, 26.11], [2.0, 1.18, 24.55], [5.17, 2.97, 23.68], [-2.05, 10.52, 22.18], [8.09, 4.67, 33.24], [5.06, 6.42, 31.97], [-4.04, 8.17, 30.91], [8.09, 4.67, 29.74], [5.05, 6.41, 28.48], [-4.03, 8.01, 27.21], [8.08, 4.67, 25.57], [4.92, 6.49, 25.16], [-4.02, 8.04, 23.67], [8.1, 4.66, 20.95], [5.05, 9.92, 33.24], [8.09, 1.17, 31.97], [-1.01, 2.92, 30.91], [5.06, 9.92, 29.74], [8.09, 1.16, 28.48], [-1.09, 2.96, 27.23], [5.18, 9.99, 26.1], [8.03, 1.04, 25.19], [-1.1, 2.97, 23.7], [6.08, 10.51, 22.2], [2.02, 4.67, 33.24], [-1.01, 6.42, 31.97], [2.02, 8.17, 30.91], [2.02, 4.67, 29.74], [-1.01, 6.41, 28.48], [2.04, 8.16, 26.79], [2.02, 4.52, 26.1], [-0.93, 6.53, 25.19], [2.0, 8.18, 23.11], [2.03, 3.48, 22.2]], "largest_force_eV_per_A": 0.048}, "notes_on_the_results": {"warnings": ["The joined cell has rearranged, moving an atom of Te in PtTe₂ by 2.0 Å and an atom of Mg in SrMg by 1.6 Å, and another search could end elsewhere.", "The crystals have begun to react or mix, and the values include that. These atoms have lost at least half of their shortest bonds to their own crystal, and are bonded to the other: 3 Te of PtTe₂ (from Pt to Mg).", "Alone, the slab of SrMg has rearranged, moving an atom of Mg by 4.0 Å. Its bare levels are that slab's, and the work is measured against it.", "In the joined cell, through much of the slab of SrMg, some distances between neighbours have changed by about 0.4 Å beyond any strain, so it may no longer have the structure that is named."]}, "run_times": ["structure search with the learned potential PET-MAD and D3 (121 atoms): 362 s on 16 vCPUs (AMD EPYC).", "r²SCAN+rVV10 relaxation of a slab in our DFT code, 5 runs (40 to 121 atoms): 61 to 452 s each on 16 vCPUs (AMD EPYC).", "r²SCAN+rVV10 single point of a slab in our DFT code, 5 runs (40 to 121 atoms): 89 to 444 s each on 16 vCPUs (AMD EPYC, Intel Xeon)."]}